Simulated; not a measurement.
{"formula": "CdGa2SnAs4", "space_group": "I-42m", "property": "quasiparticle band gap", "method": {"name": "G₀W₀ from HSE06, without phonons or spin–orbit coupling, but for the values that name the coupling", "program": "dft", "known_error": "In our tests on six crystals whose gaps in r²SCAN are too narrow to start from, G₀W₀ from HSE06 without spin–orbit coupling was 0.1 to 0.5 eV wider than the measured gap."}, "notes": ["For the gap with spin–orbit coupling, each band edge is moved as the coupling moves it in r²SCAN.", "The DFT code gives the quasiparticle levels, and our own scripts extrapolate them in plane waves and k-points and interpolate them onto a denser mesh of k-points.", "The remaining notes are on the crystal's structure and ground state.", "The ground state's two gaps alone don't show whether spin–orbit coupling has inverted the bands."], "structure": {"cell": {"a": 5.852, "c": 11.732}, "sites": [["Cd", "2a", 0, 0, 0], ["Ga", "4d", 0, 0.5, 0.25], ["Sn", "2b", 0, 0, 0.5], ["As", "8i", 0.2502, 0.2502, 0.1346]], "relaxed_in": "r²SCAN+rVV10", "starting_structure": "a calculated one from the Alexandria database"}, "values": {"band_gap_eV": 0.77, "gap_type": "direct", "valence_top_at": "Γ", "conduction_bottom_at": "Γ", "least_direct_gap_eV": 0.77, "numerical_error_eV": 0.07, "quasiparticle_weight_at_valence_top": 0.76, "quasiparticle_weight_at_conduction_bottom": 0.78, "gap_between_the_same_states_in_HSE06_eV": 0.63, "gap_between_the_same_states_with_bare_exchange_eV": 5.1, "band_gap_with_spin_orbit_eV": 0.67, "least_direct_gap_with_spin_orbit_eV": 0.67}, "ground_state": {"method": "r²SCAN+rVV10", "program": "dft", "energy_above_hull_meV_per_atom": 24, "band_gap_eV": 0.27, "band_gap_with_spin_orbit_eV": 0.17, "magnetic_order": "none"}, "notes_on_the_results": {"notes": ["On 75 k-points, with the screening and the empty bands cut off at 100 eV, G₀W₀'s gap is an unconverged 0.84 eV. Extrapolating the mesh, from 32 and 75 points, changes that by +0.05 eV. Extrapolating the basis, by runs with harder PAW files and cutoffs of up to 260 eV on a coarser mesh, and by a remainder that is fitted to higher cutoffs in small cells, changes it by −0.12 eV. The numerical error is about ±0.07 eV, mostly from the basis.", "With the coupling, r²SCAN's least direct gap is 0.19 eV. Its bands are taken not to be inverted, since the states on the gap's two sides don't exchange their weights on the elements."]}, "run_times": {"this_property": ["G₀W₀@HSE06 quasiparticle energies with their ground state, 5 runs (8 atoms): from 28 s (4 k-points, 563 bands, 105 eV screening cutoff) to 72 s (75 k-points, 516 bands, 100 eV screening cutoff) on 16 vCPUs (AMD EPYC), summing to 4.1 min.", "G₀W₀@HSE06 quasiparticle energies with their ground state (8 atoms, 4 k-points, 516 bands, 100 eV screening cutoff): 22 s on 4 vCPUs (AMD EPYC).", "r²SCAN+rVV10 single point with band energies (8 atoms, 147 k-points, bands at 11 k-points): 10 s on 4 vCPUs (AMD EPYC).", "r²SCAN single point, 2 runs (8 atoms): 9 s (75 k-points) and 14 s (200 k-points) on 4 vCPUs (AMD EPYC).", "r²SCAN single point with band energies, 3 runs (8 atoms, 147 k-points): from 8 s (bands at 3 k-points) to 40 s (bands at 70 k-points) on 4 vCPUs (AMD EPYC), summing to 61 s.", "r²SCAN+SOC single point with band energies (8 atoms, 75 k-points, with a search for the band edges over many further k-points): 16 s on 16 vCPUs (AMD EPYC).", "r²SCAN+SOC single point with band energies (8 atoms, 75 k-points, bands at 6 k-points): 23 s on 4 vCPUs (AMD EPYC).", "r²SCAN single point with band energies (8 atoms, 75 k-points, bands at 6 k-points): 8 s on 4 vCPUs (AMD EPYC).", "Together these used 80 vCPU-minutes."]}}